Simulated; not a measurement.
{"material": "amorphous SiO₂/largely crystalline HfO₂ with an oxide layer of 50% Ba and 50% Nb", "family": "dipole layers between amorphous silica and largely crystalline hafnia", "design": {"dopant": "Ba", "codopant": "Nb", "share": 50}, "added_cations_1e14_per_cm2": {"Ba": 3.63, "Nb": 3.63}, "method": "Learned potentials made this structure. NEP89 quenched the two films, and PET-MAD relaxed them, and then, with every mass set to 25 u, melted the middle of the stack at 5000 K, held it at 3200 K for 4.5 ps, cooled it to 1400 K in 9 ps and then to 100 K, and relaxed it. r²SCAN at 500 eV (PAW, Γ point, dipole correction) then relaxed it for up to 12 steps, towards 0.12 eV/Å. Atoms tagged 0 stayed where the potentials put them, and those tagged 2 moved as one body. The undoped stacks' and crystalline oxides' values were calculated beforehand in the DFT code, with the same PAW files. A threshold shift is the vacuum step of a blank, which is the same stack with a layer of HfO₂, less this stack's.", "check_against_measurements": "This method missed its check: for six elements, differences between mean shifts were 0.32 V off, where 0.25 was allowed and predicting no change gives 0.44. That supports a large change's direction, and not its size. The other quantities are unchecked. No measured shift was compared for Ba. No measured shift was compared for Nb.", "limits": "There is no silicon channel, gate metal or fixed charge, and the layer was put at the interface by hand. The potentials have no explicit long-range electrostatics. PET-MAD's energies favour large dipoles more than r²SCAN's do, so it probably exaggerates differences between layers. The slab's free faces can set its gap. The melt's height is fixed by an assumed volume for each oxide, which the added thickness mostly repeats.", "note": "This is one small glass. Its step scatters from glass to glass by 0.6 to 1.2 V, depending on the layer, so only the mean of many is a prediction. A state's shares are as the DFT code divides it among the atoms, and another division would give other shares.", "zero_of_the_shifts": "The blank only adds HfO₂ to HfO₂, which should shift nothing, yet its vacuum step lies 0.26 ± 0.05 V from that of the stack with no layer, for an unknown cause. So the zero of these shifts is unsure by about that much, and those from the blank were mostly more negative than the measured ones.", "threshold_shift_of_all_cells_V": {"mean": -0.804, "standard_error": 0.074, "cells": 128, "mean_from_the_stack_with_no_layer": -0.539}, "r2SCAN": {"vacuum_step_hafnia_less_silica_eV": -0.905, "slab_gap_eV": 3.257, "highest_filled_state_shares": {"O": 0.96, "Si": 0.04, "Hf": 0.0, "Nb": 0.0, "Ba": 0.0}, "lowest_empty_state_shares": {"O": 0.33, "Si": 0.0, "Hf": 0.07, "Nb": 0.6, "Ba": 0.0}, "threshold_shift_V": -0.684, "largest_force_left_eV_per_angstrom": 0.086, "dopants": {"Ba": {"effective_coordination_number": 5.79, "oxygen_bond_angstrom": 2.762, "share_of_its_oxygens_on_Si": 0.32, "share_of_its_oxygens_on_Hf": 0.5}, "Nb": {"effective_coordination_number": 5.08, "oxygen_bond_angstrom": 1.943, "share_of_its_oxygens_on_Si": 0.06, "share_of_its_oxygens_on_Hf": 0.59}}, "Si_O_Si_bridges": 47, "oxygens_on_one_Si": 3, "O_O_bonds": 0}, "structure_from_the_learned_potentials": {"cell_angstrom": [10.5, 10.5, 30.0], "elements": "O Si O O Si O O O O O O O Si Si O O Si Si O O Si O O O O O O Si Si O Si Si O Si Si Si O Si O O O Si Si O O O O O Si Si O O Si Si O O O O O O Si O O O O Si O O O O Si O O O O Hf O O Hf O O O O O O O Hf O O O O O O Hf O O O O Hf O O O Hf Hf O O Hf Hf O O O O O O O O Hf O Hf O Hf Hf O Hf O Hf O Hf O Hf Hf O Hf O O Hf O Hf Hf O O Hf O Hf Nb O O O Ba Nb O Ba O Nb Nb O O O O Ba O Ba O O O O", "tags": "1110101000100111000001001001111110110001010111110001001000010100101100101222221122111122212121221122121111222111111212221222212121112121222112111111111111111111111111", "positions_angstrom": [[1.703, 2.831, 9.678], [2.11, 7.846, 12.027], [1.161, 3.86, 12.122], [10.174, 3.996, 5.366], [5.832, 1.267, 11.891], [6.128, 1.006, 5.843], [5.613, 1.471, 10.305], [4.032, 7.667, 8.467], [0.287, 7.834, 7.681], [8.171, 8.088, 8.031], [5.712, 10.239, 12.465], [9.475, 1.37, 5.757], [5.433, 10.312, 6.738], [2.789, 4.125, 9.557], [9.857, 8.516, 10.005], [9.142, 10.202, 11.807], [9.619, 8.668, 8.431], [2.504, 10.096, 6.999], [2.319, 4.42, 5.744], [2.261, 8.677, 6.197], [0.765, 8.012, 6.137], [6.976, 6.906, 10.147], [1.303, 0.606, 6.626], [10.314, 9.224, 5.526], [8.49, 7.723, 12.148], [5.412, 8.695, 6.42], [7.575, 3.194, 5.667], [2.569, 4.798, 11.884], [4.813, 8.977, 11.977], [1.963, 5.336, 10.249], [7.12, 6.879, 11.779], [8.693, 1.121, 11.208], [9.977, 4.177, 10.012], [4.936, 7.294, 7.163], [4.026, 2.85, 13.847], [0.532, 3.216, 10.765], [6.409, 2.52, 7.97], [6.594, 1.3, 9.031], [6.242, 6.45, 7.61], [10.001, 2.063, 11.347], [8.523, 5.543, 8.589], [9.672, 8.68, 11.602], [10.264, 0.127, 6.41], [8.076, 1.104, 9.701], [3.748, 4.007, 10.899], [3.349, 8.747, 12.694], [7.138, 5.523, 12.595], [5.746, 7.682, 12.318], [9.132, 2.937, 6.074], [0.816, 5.0, 5.998], [6.099, 10.469, 8.221], [2.237, 8.039, 10.428], [6.217, 2.586, 6.344], [9.75, 4.507, 8.463], [2.455, 6.344, 12.515], [9.269, 3.171, 7.678], [0.504, 5.069, 7.596], [4.152, 6.164, 6.286], [0.719, 6.55, 5.433], [4.515, 9.257, 10.413], [3.755, 4.588, 6.517], [3.358, 4.25, 13.359], [2.544, 9.824, 8.591], [3.454, 4.271, 8.08], [0.584, 8.338, 12.357], [7.463, 6.754, 8.603], [4.646, 2.027, 12.609], [7.435, 1.702, 12.161], [3.888, 0.28, 6.597], [4.923, 3.544, 6.018], [3.319, 8.702, 9.462], [9.679, 10.195, 7.873], [9.272, 0.691, 20.825], [2.823, 2.51, 22.614], [0.097, 2.502, 22.809], [4.227, 7.751, 23.105], [2.855, 0.753, 24.566], [8.107, 0.753, 24.566], [2.63, 6.025, 20.462], [4.13, 6.006, 19.131], [0.091, 5.998, 22.814], [8.101, 4.252, 24.58], [3.984, 4.295, 21.023], [6.953, 3.132, 18.538], [2.628, 9.846, 16.245], [6.714, 4.298, 20.726], [9.474, 4.248, 23.105], [2.851, 4.25, 24.575], [0.416, 0.747, 24.624], [1.424, 7.73, 20.884], [2.814, 5.996, 22.617], [8.357, 7.309, 16.416], [8.064, 5.996, 22.619], [7.973, 5.961, 20.548], [8.073, 2.512, 22.619], [0.097, 9.496, 22.806], [1.16, 9.458, 18.879], [9.212, 9.32, 19.089], [1.564, 2.501, 24.197], [8.103, 7.749, 24.57], [3.977, 7.826, 20.916], [5.662, 7.756, 24.634], [5.305, 7.735, 19.219], [5.181, 0.623, 19.131], [0.332, 2.746, 15.486], [9.206, 4.287, 21.01], [4.227, 4.252, 23.104], [6.815, 2.504, 24.202], [5.343, 9.501, 22.813], [1.442, 0.972, 20.292], [6.764, 0.936, 20.385], [1.726, 6.87, 18.496], [6.473, 9.442, 18.886], [4.155, 2.464, 19.211], [9.62, 2.429, 18.975], [0.412, 7.75, 24.629], [6.111, 2.928, 16.571], [5.667, 0.752, 24.627], [9.479, 7.747, 23.102], [5.66, 4.252, 24.633], [7.786, 9.515, 20.51], [4.232, 0.754, 23.101], [2.851, 7.749, 24.572], [6.811, 6.001, 24.205], [5.348, 2.505, 22.812], [8.052, 2.695, 20.355], [5.34, 6.004, 22.818], [2.571, 9.544, 20.512], [2.821, 9.5, 22.616], [5.258, 4.28, 19.264], [2.932, 8.086, 17.141], [6.697, 6.012, 18.706], [1.563, 9.497, 24.197], [9.244, 7.718, 21.038], [8.073, 9.5, 22.617], [2.654, 2.61, 20.531], [0.409, 4.248, 24.631], [9.484, 0.748, 23.099], [6.813, 9.501, 24.199], [3.94, 0.621, 20.963], [3.879, 9.438, 18.954], [1.559, 5.996, 24.201], [1.733, 4.268, 19.883], [0.056, 7.748, 19.41], [8.11, 5.773, 17.27], [5.588, 1.066, 17.208], [9.526, 4.447, 17.002], [7.052, 4.848, 16.038], [7.379, 9.745, 16.371], [1.669, 0.873, 15.694], [8.039, 2.287, 15.839], [1.996, 4.576, 17.036], [2.714, 6.716, 15.852], [10.34, 0.528, 19.052], [9.629, 2.487, 16.853], [9.289, 0.56, 17.389], [4.709, 4.14, 17.278], [6.751, 7.698, 20.691], [9.266, 6.231, 18.946], [4.944, 6.068, 14.689], [5.333, 3.217, 14.725], [8.621, 3.846, 13.654], [1.044, 1.497, 17.522], [0.451, 0.133, 14.728], [4.906, 7.824, 17.176], [2.984, 1.97, 14.741]]}, "structure_after_r2SCAN": {"cell_angstrom": [10.5, 10.5, 30.0], "elements": "O Si O O Si O O O O O O O Si Si O O Si Si O O Si O O O O O O Si Si O Si Si O Si Si Si O Si O O O Si Si O O O O O Si Si O O Si Si O O O O O O Si O O O O Si O O O O Si O O O O Hf O O Hf O O O O O O O Hf O O O O O O Hf O O O O Hf O O O Hf Hf O O Hf Hf O O O O O O O O Hf O Hf O Hf Hf O Hf O Hf O Hf O Hf Hf O Hf O O Hf O Hf Hf O O Hf O Hf Nb O O O Ba Nb O Ba O Nb Nb O O O O Ba O Ba O O O O", "tags": "1110101000100111000001001001111110110001010111110001001000010100101100101222221122111122212121221122121111222111111212221222212121112121222112111111111111111111111111", "positions_angstrom": [[1.738, 2.85, 9.658], [2.095, 7.952, 12.025], [1.184, 3.894, 12.092], [10.174, 3.996, 5.366], [5.878, 1.421, 11.891], [6.128, 1.006, 5.843], [5.625, 1.534, 10.302], [4.032, 7.667, 8.467], [0.287, 7.834, 7.681], [8.171, 8.088, 8.031], [5.622, 10.413, 12.467], [9.475, 1.37, 5.757], [5.433, 10.312, 6.738], [2.794, 4.164, 9.546], [9.882, 8.567, 10.003], [9.07, 10.227, 11.816], [9.619, 8.668, 8.431], [2.504, 10.096, 6.999], [2.319, 4.42, 5.744], [2.261, 8.677, 6.197], [0.765, 8.012, 6.137], [6.972, 6.958, 10.13], [1.303, 0.606, 6.626], [10.314, 9.224, 5.526], [8.563, 7.711, 12.118], [5.412, 8.695, 6.42], [7.575, 3.194, 5.667], [2.551, 4.913, 11.843], [4.827, 9.102, 11.946], [1.944, 5.385, 10.2], [7.14, 6.962, 11.749], [8.705, 1.159, 11.195], [9.99, 4.171, 10.013], [4.936, 7.294, 7.163], [4.148, 3.183, 13.819], [0.569, 3.209, 10.743], [6.409, 2.52, 7.97], [6.594, 1.3, 9.031], [6.242, 6.45, 7.61], [10.06, 2.038, 11.306], [8.523, 5.543, 8.589], [9.684, 8.747, 11.59], [10.264, 0.127, 6.41], [8.08, 1.115, 9.69], [3.747, 4.106, 10.877], [3.386, 8.788, 12.674], [7.098, 5.612, 12.56], [5.84, 7.872, 12.281], [9.132, 2.937, 6.074], [0.816, 5.0, 5.998], [6.099, 10.469, 8.221], [2.255, 8.081, 10.43], [6.217, 2.586, 6.344], [9.75, 4.507, 8.463], [2.26, 6.43, 12.486], [9.269, 3.171, 7.678], [0.504, 5.069, 7.596], [4.152, 6.164, 6.286], [0.719, 6.55, 5.433], [4.53, 9.318, 10.378], [3.755, 4.588, 6.517], [3.412, 4.52, 13.287], [2.544, 9.824, 8.591], [3.454, 4.271, 8.08], [0.603, 8.53, 12.362], [7.463, 6.754, 8.603], [4.846, 2.329, 12.649], [7.49, 1.788, 12.144], [3.888, 0.28, 6.597], [4.923, 3.544, 6.018], [3.336, 8.72, 9.453], [9.679, 10.195, 7.873], [9.488, 1.455, 20.733], [3.031, 3.31, 22.513], [0.305, 3.302, 22.707], [4.435, 8.552, 23.003], [3.063, 1.553, 24.464], [8.314, 1.554, 24.464], [2.838, 6.81, 20.366], [4.307, 6.802, 18.988], [0.299, 6.799, 22.712], [8.309, 5.053, 24.478], [4.201, 5.108, 20.913], [7.185, 3.904, 18.437], [2.48, 10.353, 16.13], [6.914, 5.085, 20.613], [9.682, 5.049, 23.003], [3.059, 5.051, 24.473], [0.624, 1.547, 24.522], [1.628, 8.492, 20.784], [3.022, 6.796, 22.516], [8.598, 8.034, 16.291], [8.272, 6.796, 22.517], [8.168, 6.746, 20.44], [8.281, 3.312, 22.517], [0.305, 10.297, 22.704], [1.309, 10.246, 18.866], [9.378, 10.063, 18.982], [1.772, 3.301, 24.095], [8.311, 8.55, 24.468], [4.183, 8.612, 20.807], [5.87, 8.556, 24.533], [5.501, 8.524, 19.11], [5.381, 1.396, 19.058], [0.506, 3.444, 15.427], [9.41, 5.089, 20.903], [4.435, 5.053, 23.002], [7.023, 3.305, 24.1], [5.551, 10.301, 22.711], [1.655, 1.786, 20.172], [6.983, 1.723, 20.293], [1.905, 7.632, 18.382], [6.66, 10.226, 18.81], [4.368, 3.254, 19.111], [9.855, 3.232, 18.908], [0.62, 8.55, 24.528], [6.335, 3.641, 16.507], [5.875, 1.553, 24.525], [9.687, 8.548, 23.0], [5.868, 5.053, 24.532], [7.979, 10.288, 20.416], [4.44, 1.555, 22.999], [3.059, 8.55, 24.47], [7.019, 6.802, 24.103], [5.556, 3.306, 22.71], [8.261, 3.493, 20.259], [5.548, 6.804, 22.716], [2.764, 10.335, 20.412], [3.029, 10.3, 22.514], [5.457, 5.084, 19.144], [3.129, 8.694, 17.008], [6.883, 6.788, 18.589], [1.771, 10.297, 24.095], [9.447, 8.5, 20.938], [8.281, 10.3, 22.516], [2.875, 3.392, 20.439], [0.617, 5.048, 24.529], [9.692, 1.549, 22.998], [7.021, 10.302, 24.097], [4.141, 1.421, 20.867], [4.055, 10.23, 18.849], [1.767, 6.797, 24.099], [1.953, 5.046, 19.781], [0.242, 8.513, 19.323], [8.296, 6.513, 17.145], [5.802, 1.802, 17.143], [9.708, 5.174, 16.929], [7.235, 5.56, 15.932], [7.532, 10.441, 16.277], [1.625, 1.434, 15.589], [8.226, 3.021, 15.715], [2.118, 5.256, 17.01], [2.93, 7.295, 15.755], [10.5, 1.277, 18.983], [9.783, 3.22, 16.803], [9.322, 1.366, 17.403], [4.931, 4.896, 17.168], [6.946, 8.473, 20.585], [9.444, 7.011, 18.828], [5.067, 6.441, 14.611], [5.376, 3.674, 14.734], [8.95, 4.163, 13.444], [1.143, 2.145, 17.416], [0.28, 0.832, 14.67], [5.12, 8.609, 17.054], [3.075, 2.283, 14.63]]}, "run_times": ["melt and quench of 2 cells with the learned potential PET-MAD, 64 runs (166 atoms): 2,887 to 5,037 s each on 4 vCPUs (AMD EPYC, Intel Xeon).", "r²SCAN relaxation, 128 runs (166 atoms): 111 to 1,310 s each on 16 vCPUs (AMD EPYC, Intel Xeon).", "HSE06 single point, 4 runs (166 atoms): 377 to 458 s each on 16 vCPUs (AMD EPYC)."]}